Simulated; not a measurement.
{"formula": "ErMn2O5", "space_group": "Pbam", "property": "electric field gradients and quadrupole couplings", "method": {"name": "r²SCAN+U (U = 1.7 eV on Mn)", "program": "our DFT code", "known_error": "In our tests on 74 crystals, none a known magnet or with a U, 83 quadrupole couplings lay typically 10% from the measured ones, but small ones can be far off, and in four salts with nearly degenerate d orbitals Fe's Mössbauer splittings were mostly 1.6 to 3 times too large."}, "notes": ["The gradients are for atoms at rest. Vzz is the tensor's principal value of largest size. A coupling is the size of eQVzz/h, for the isotope's tabulated quadrupole moment Q (Stone, IAEA, INDC(NDS)-0833, 2021). A site's number counts its element's sites in the structure's order.", "Any hyperfine field from the 4f moments of Er is left out.", "The remaining notes are on the crystal's structure and ground state.", "Er is calculated as trivalent, with its 4f electrons held in the core, so their moment and levels are left out. Its PAW file is pslibrary's, regenerated with an added f projector that was set by agreement with VASP.", "In our tests on oxides, the gap in r²SCAN with a U missed measured ones by 0.5 eV on average, and was about as often too wide as too narrow.", "r²SCAN+U can choose the wrong magnetic order, or give one to a crystal that really has none."], "caution": "Some of these results are doubtful; see the notes after them.", "structure": {"cell": {"a": 7.182, "b": 8.44, "c": 5.674}, "sites": [["Er", "4g", 0.1361, 0.3291, 0], ["Mn", "4e", 0, 0, 0.2538], ["Mn", "4h", 0.0862, 0.6514, 0.5], ["O", "4f", 0, 0.5, 0.2692], ["O", "4g", 0.1642, 0.0573, 0], ["O", "4h", 0.1509, 0.0693, 0.5], ["O", "8i", 0.1078, 0.7939, 0.2405]], "relaxed_in": "r²SCAN+U (U = 1.7 eV on Mn)", "starting_structure": "a measured one from the Crystallography Open Database"}, "values": {"sites": {"Er": {"Vzz_1e21_V_per_m2": null}, "Mn1": {"Vzz_1e21_V_per_m2": 1.17, "asymmetry": 0.83, "Vzz_axis": "at 47° to its shortest bond (to O)", "isotope": "55Mn", "quadrupole_coupling_size_MHz": 9.32, "highest_NQR_line_MHz": 2.53}, "Mn2": {"Vzz_1e21_V_per_m2": 1.42, "asymmetry": 0.47, "Vzz_axis": "at 51° to its shortest bond (to O)", "isotope": "55Mn", "quadrupole_coupling_size_MHz": 11.3, "highest_NQR_line_MHz": 3.27}, "O1": {"Vzz_1e21_V_per_m2": -4.0, "asymmetry": 0.04, "isotope": "17O", "quadrupole_coupling_size_MHz": 2.47, "highest_NQR_line_MHz": 0.742}, "O2": {"Vzz_1e21_V_per_m2": -4.88, "asymmetry": 0.74, "isotope": "17O", "quadrupole_coupling_size_MHz": 3.02, "highest_NQR_line_MHz": 0.835}, "O3": {"Vzz_1e21_V_per_m2": -9.6, "asymmetry": 0.0, "isotope": "17O", "quadrupole_coupling_size_MHz": 5.94, "highest_NQR_line_MHz": 1.78}, "O4": {"Vzz_1e21_V_per_m2": 5.4, "asymmetry": 0.57, "isotope": "17O", "quadrupole_coupling_size_MHz": 3.35, "highest_NQR_line_MHz": 0.951}}}, "ground_state": {"method": "r²SCAN+U", "program": "our DFT code", "energy_above_hull_meV_per_atom": 0, "magnetic_order_without_4f_moments": "antiferromagnetic"}, "notes_on_the_results": {"notes": ["In 10²¹ V/m², Vzz comes out as +10.8 (asymmetry 0.61) at Er. That isn't given as a value, since the 4f electrons are frozen as a round shell, which leaves out their own gradient.", "By Löwdin's projections, Mn1's d orbitals hold 4.98 electrons, and dxy + dx²−y² − (dxz + dyz)/2 − dz² is 0.00, with z along the axis of Vzz; Mn2's d orbitals hold 5.04 electrons, and dxy + dx²−y² − (dxz + dyz)/2 − dz² is +0.18, with z along the axis of Vzz. These counts move charge from anions to cations, so they compare only between sites with like neighbours, and to about 0.03 electron. A positive imbalance makes Vzz more positive, but uneven p orbitals, which aren't counted, often outweigh it.", "The gradients are those of the magnetic state, whose order, uneven filling of the orbitals or slight distortion can give a site a gradient or an asymmetry that the structure's symmetry forbids. Where it makes a site's atoms differ, the largest is given. Vzz runs from +1.25 to +1.42 at Mn2, from +10.5 to +10.8 at Er, from −4.88 to −4.69 at O2 and from −9.60 to −8.67 at O3. An NQR line leaves out the hyperfine field of that order, which would split it.", "Where the asymmetry is near 1, Vzz's sign and axis say little.", "The remaining notes are on the crystal's structure and ground state.", "The electrons with a U may settle in several states, and this is the lowest that a search found in this cell."]}, "run_times": {"this_property": ["Our DFT code, r²SCAN+U single point with electric field gradients (64 atoms, 64 k-points, spin-polarised): 4.8 min on 16 vCPUs (AMD EPYC).", "Our DFT code, r²SCAN+U single point (64 atoms, 64 k-points, spin-polarised): 5.8 min on 16 vCPUs (AMD EPYC).", "Together these used 2.8 vCPU-hours."]}}